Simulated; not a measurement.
{"series": "Defects between the atoms in AlP, at a charge of −1, as scatterers of heat", "what_changes": "the guest", "about": "These values are gathered from the members' own records, and the series may have further members that aren't given here. A pair of members is compared in the methods that have both. The methods disagree on it if two put it in opposite orders, each by more than any stated margin, and it's otherwise too close to tell if one is within that margin. Signs are counted likewise. A percentage is null where the mean size is within the margin. Agreement between methods doesn't show that they're right.", "quantities": [{"quantity": "the thermal resistivity that 1e20 defects per cm³ add at 300 K, in m K/kW", "methods_and_checks": ["Each value is from VASP's force constants in that method, our T-matrix for one defect, and phono3py's Boltzmann equation, with our own sum over the three lowest branches. HSE06 and PBEsol take part of their force constants from r²SCAN, so the three aren't independent. Scattering by free carriers is left out, and for dopants that give them the measured added resistivity is typically four times r²SCAN's. For other impurities r²SCAN's is typically off by a factor of 1.6, either way. Both missed our pass mark of 1.5. Defects nearly always lower the conductivity, so the tally of signs says little here."], "members": [{"member": "H", "note": "It's rough in HSE06 and PBEsol, for a reason that its own record gives.", "r²SCAN": 10.7, "HSE06": 12.0, "PBEsol": 14.3}, {"member": "F", "note": "It's rough in r²SCAN and HSE06, for a reason that its own record gives.", "r²SCAN": 11.8, "HSE06": 12.9}], "agreement": {"all methods": {"on_each_member's_sign": {"agree": 2, "disagree": 0}, "on_each_pair's_order": {"agree": 1, "disagree": 0}}, "HSE06 against r²SCAN": {"on_each_member's_sign": {"agree": 2, "disagree": 0}, "on_each_pair's_order": {"agree": 1, "disagree": 0}, "mean_difference": 1.2, "mean_absolute_difference_as_percent_of_the_mean_size": 10.7, "mean_absolute_difference_in_changes_between_members_as_percent_of_their_mean_size": 18.2}}}, {"quantity": "the fall in the conductivity, as a mean over directions, at 300 K with 1e20 defects per cm³, in per cent", "methods_and_checks": ["Each value is from VASP's force constants in that method, our T-matrix for one defect, and phono3py's Boltzmann equation, with our own sum over the three lowest branches. HSE06 and PBEsol take part of their force constants from r²SCAN, so the three aren't independent. Scattering by free carriers is left out, and for dopants that give them the measured added resistivity is typically four times r²SCAN's. For other impurities r²SCAN's is typically off by a factor of 1.6, either way. Both missed our pass mark of 1.5. Defects nearly always lower the conductivity, so the tally of signs says little here."], "members": [{"member": "H", "note": "It's rough in HSE06 and PBEsol, for a reason that its own record gives.", "r²SCAN": 53.5, "HSE06": 56.3, "PBEsol": 54.6}, {"member": "F", "note": "It's rough in r²SCAN and HSE06, for a reason that its own record gives.", "r²SCAN": 56.0, "HSE06": 57.9}], "agreement": {"margin": 1.0, "all methods": {"on_each_member's_sign": {"agree": 2, "disagree": 0}, "on_each_pair's_order": {"agree": 1, "disagree": 0}}, "HSE06 against r²SCAN": {"on_each_member's_sign": {"agree": 2, "disagree": 0}, "on_each_pair's_order": {"agree": 1, "disagree": 0}, "mean_difference": 2.35, "mean_absolute_difference_as_percent_of_the_mean_size": 4.3, "mean_absolute_difference_in_changes_between_members_as_percent_of_their_mean_size": 36.0}}}]}